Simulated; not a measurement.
{"formula": "Zn2Ti3O8", "space_group": "C2/m", "property": "lattice thermal conductivity", "of": {"temperature_K": 300}, "method": {"name": "harmonic phonons by finite displacements in r²SCAN", "program": "Our DFT code for the forces and phonopy 4.13 for the interpolation, with our own scripts for the force constants and sums", "known_error": "In our tests of r²SCAN, 11 of 136 crystals with a measured structure had an imaginary mode, and in 7 crystals whose lowest mode was at 20i to 73i cm⁻¹, VASP's lay within 9 cm⁻¹ of it."}, "notes": ["Wavevectors q are in the reciprocal axes of the conventional cell.", "The remaining notes are on the crystal's structure and ground state.", "The gap in r²SCAN is typically 20 to 30% too narrow, by our tests."], "caution": "Some of these results are doubtful; see the notes after them.", "values": {"conductivity_W_per_m_K": null}, "structure": {"cell": {"a": 10.193, "b": 5.997, "c": 5.074, "beta": 111.5}, "sites": [["Zn", "4i", 0.3157, 0, 0.846], ["Ti", "2a", 0, 0, 0], ["Ti", "4h", 0, 0.2661, 0.5], ["O", "4i", 0.1112, 0, 0.7495], ["O", "4i", 0.3898, 0, 0.2744], ["O", "8j", 0.1062, 0.2319, 0.2573]], "relaxed_in": "r²SCAN", "starting_structure": "a calculated one from the Alexandria database"}, "ground_state": {"method": "r²SCAN", "program": "our DFT code", "energy_above_hull_meV_per_atom": 47, "magnetic_order": "none"}, "notes_on_the_results": {"notes": ["No conductivity was calculated, since the Boltzmann equation needs every phonon to be real.", "There are imaginary modes at 1 of the 6 wavevectors that were calculated. The lowest calculated mode is 34i cm⁻¹ at q = (1/2, 1/2, 0). It has 98% of its kinetic energy on Ti. Ti moves furthest. So the crystal would distort at 0 K, unless zero-point motion prevents it. Heat can make such a structure stable, which harmonic phonons can't show.", "The remaining notes are on the crystal's structure and ground state.", "The crystal lies 47 meV per atom above another structure of this formula, one from the Materials Project in space group P4_332."]}, "run_times": {"this_property": ["Our DFT code, r²SCAN single point, 27 runs (13 atoms, 144 k-points): 17 to 44 s each on 4 vCPUs (AMD EPYC), summing to 13 min.", "Our DFT code, r²SCAN single point, 79 runs (26 atoms, 72 k-points): 14 to 50 s each on 16 vCPUs, summing to 32 min.", "Our DFT code, r²SCAN DFPT permittivity and Born charges with their ground state (13 atoms, 120 k-points, further k-points of its own for the field's response): 11 s on 16 vCPUs (AMD EPYC).", "phonopy, phonon spectrum and thermal properties from given force constants (13 atoms): 4 s on 4 vCPUs (AMD EPYC).", "phonopy, phonon density of states from given force constants (13 atoms): 3 s on 4 vCPUs (AMD EPYC).", "Together these used 9.6 vCPU-hours."]}}